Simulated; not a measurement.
{"formula": "Sr2CaMoO6", "space_group": "C2/m", "property": "band gap", "method": {"name": "HSE06, without phonons or spin–orbit coupling, but for the values that name the coupling", "program": "dft", "known_error": "In our tests on 25 oxides of early transition metals to which it gave 2 to 4 eV, HSE06 missed the measured gap, mostly an edge of absorption, by 0.4 eV on average, and was usually too wide."}, "notes": ["Coordinates of k are in the reciprocal axes of the conventional cell."], "structure": {"cell": {"a": 9.947, "b": 5.778, "c": 5.852, "beta": 124.75}, "sites": [["Sr", "4i", 0.2472, 0, 0.734], ["Ca", "2a", 0, 0, 0], ["Mo", "2d", 0, 0.5, 0.5], ["O", "4i", 0.2755, 0, 0.1862], ["O", "8j", 0.0505, 0.2669, 0.3255]], "relaxed_in": "r²SCAN", "starting_structure": "a calculated one from the Alexandria database"}, "values": {"band_gap_eV": 3.68, "gap_type": "indirect, but nearly direct", "valence_top_at": "zone-boundary point k = (0, 0, 0.5)", "conduction_bottom_at": "zone-boundary point k = (1, 0, 0)", "least_direct_gap_eV": 3.71, "least_direct_gap_at": "zone-boundary point k = (1, 0, 0)", "band_gap_with_spin_orbit_eV": 3.68}, "measured": ["Measured on Sr2CaMoO6 (P21/c): band gap 2.7 eV (powder, diffuse reflectance).", "Measured on Sr2CaMoO6 (P21/c): optical gap 2.7 eV (at room temperature, from the onset of optical absorption)."], "ground_state": {"method": "r²SCAN", "program": "dft", "energy_above_hull_meV_per_atom": 10, "band_gap_eV": 2.67, "magnetic_order": "none"}, "notes_on_the_results": {"notes": ["Spin–orbit coupling doesn't change the gap in r²SCAN on this structure, and so is taken not to change HSE06's.", "The remaining notes are on the crystal's structure and ground state.", "The crystal lies 10 meV per atom above another structure of this formula, a measured one (COD 1536764) in space group P2_1/c."]}, "run_times": {"this_property": ["HSE06 single point with band energies (10 atoms, 4×4×4 k-mesh, bands at 2 k-points): 13 s on 16 vCPUs (AMD EPYC).", "r²SCAN+SOC single point with band energies (10 atoms, 4×4×4 k-mesh, with a search for the band edges over many further k-points): 10 s on 16 vCPUs (AMD EPYC).", "Together these used 6.1 vCPU-minutes.", "Of these, the runs added for a study of the band edges with spin–orbit coupling (methods run: r²SCAN+SOC) used 2.7 vCPU-minutes.", "A calculation may also rest on runs that weren't added for it."]}}